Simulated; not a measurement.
{"formula": "CsAg2Br2Cl", "space_group": "Cmcm", "property": "spin–orbit splittings at the band edges", "method": {"name": "r²SCAN with spin–orbit coupling", "program": "dft", "known_error": "In our tests on 11 semiconductors with no atom heavier than tellurium, r²SCAN's split-off energies were typically 5% under the measured ones (in Carrier and Wei, arXiv:cond-mat/0403409), while its gaps are usually too narrow, and its spin splittings have had only one test against measurement (Sakano et al., arXiv:1205.3005)."}, "notes": ["The bands, and so the gap, were made self-consistent with spin–orbit coupling, with no atom moved.", "The crystal has an inversion, which with time reversal keeps every level twofold, so no band's spins are split.", "The remaining notes are on the crystal's structure and ground state.", "r²SCAN+rVV10 puts Cu's and Ag's filled d levels too high, so such a compound's gap is typically 1 to 2 eV too narrow, and can close."], "structure": {"cell": {"a": 10.578, "b": 12.245, "c": 5.796}, "sites": [["Cs", "4c", 0, 0.2022, 0.25], ["Ag", "8e", 0.3232, 0, 0], ["Br", "8g", 0.1988, 0.8555, 0.25], ["Cl", "4c", 0, 0.607, 0.25]], "relaxed_in": "r²SCAN+rVV10", "starting_structure": "a calculated one from the Alexandria database"}, "values": {"r²SCAN_gap_without_the_coupling_eV": 2.72, "r²SCAN_gap_with_the_coupling_eV": 2.64, "valence_top_at": "Γ", "conduction_bottom_at": "Γ", "valence_split_off_energy_eV": 0.16, "valence_spin_splitting_meV": 0, "valence_spin_splitting_coefficient_α_eV_Å": 0, "conduction_spin_splitting_meV": 0, "conduction_spin_splitting_coefficient_α_eV_Å": 0}, "ground_state": {"method": "r²SCAN+rVV10", "program": "dft", "energy_above_hull_meV_per_atom": 36, "magnetic_order": "none"}, "notes_on_the_results": {"notes": ["Without the coupling, the valence edge at Γ has three levels within 64 meV. With it, the second pair of levels there lies 44 meV lower than the first, and the third 191 meV lower. That fits one threefold level which the crystal field has split, with a split-off energy of 160 meV, though the levels' orbitals weren't examined.", "Without the coupling, the conduction edge isn't a threefold level that lies clear of the other bands, so it gets no split-off energy."]}, "run_times": {"this_property": ["r²SCAN single point, 2 runs (12 atoms): 16 s (32 k-points) and 20 s (120 k-points) on 4 vCPUs (Intel Xeon).", "r²SCAN single point with band energies, 2 runs (12 atoms, 32 k-points): 12 s (bands at 4 k-points) and 28 s (bands at 45 k-points) on 4 vCPUs (Intel Xeon).", "r²SCAN+SOC single point with band energies (12 atoms, 32 k-points, with a search for the band edges over many further k-points): 7 s on 16 vCPUs (AMD EPYC).", "Together these used 6.9 vCPU-minutes."]}}